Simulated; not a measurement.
{"formula": "LaAlO3", "space_group": "I4/mcm", "property": "infrared spectrum", "method": {"name": "r²SCAN, from the harmonic vibrations at Γ and the Born charges", "program": "dft", "known_error": "In our tests of r²SCAN on 200 measured infrared and Raman lines of 41 crystals, half of the frequencies were within 1.6% and nine in ten within 7%, soft ones worst, but no intensity was compared with a measurement."}, "notes": ["Only a few kinds of bond are examined in naming a mode's motion, so it may also stretch others.", "The lines are at their harmonic, transverse frequencies, and a negative one is imaginary. Stability away from Γ wasn't calculated. Intensities are areas, averaged over directions and for a mole of the formula as it's written. A relative one has the largest as 100, and is null where symmetry forbids the line. Brackets give the direction of the field that is absorbed. Only the main shares of the kinetic energy are given.", "The remaining notes are on the crystal's structure and ground state.", "A measured crystal that otherwise matches it is reported with a distortion to a lower symmetry, which the calculated one lacks.", "The gap in r²SCAN is typically 20 to 30% too narrow, by our tests."], "caution": "Some of these results are doubtful; see the notes after them.", "structure": {"cell": {"a": 5.353, "c": 7.608}, "sites": [["La", "4b", 0, 0.5, 0.25], ["Al", "4c", 0, 0, 0], ["O", "4a", 0, 0, 0.25], ["O", "8h", 0.225, 0.725, 0]], "relaxed_in": "r²SCAN", "starting_structure": "a calculated one from the Materials Project"}, "values": {"infrared_active_lines": 8, "strongest_line_cm-1": 424, "its_intensity_km_per_mol": 1637, "total_intensity_km_per_mol": 4663, "highest_polar_longitudinal_frequency_cm-1": 729, "lines": [{"frequency_cm-1": -30, "symmetry": "Eg", "relative_intensity": null, "raman_active": true, "kinetic_energy": "O 99%"}, {"frequency_cm-1": 144, "symmetry": "Eg", "relative_intensity": null, "raman_active": true, "kinetic_energy": "La 99%"}, {"frequency_cm-1": 149, "symmetry": "B2g", "relative_intensity": null, "raman_active": true, "kinetic_energy": "La 100%"}, {"frequency_cm-1": 150, "symmetry": "A1g", "relative_intensity": null, "raman_active": true, "kinetic_energy": "O 100%"}, {"frequency_cm-1": 171, "symmetry": "Eu (⊥ c)", "relative_intensity": 70, "raman_active": false, "kinetic_energy": "O 52%, La 34%"}, {"frequency_cm-1": 178, "symmetry": "A2u (∥ c)", "relative_intensity": 37, "raman_active": false, "kinetic_energy": "O 52%, La 34%"}, {"frequency_cm-1": 313, "symmetry": "Eu (⊥ c)", "relative_intensity": 0, "raman_active": false, "kinetic_energy": "O 99%"}, {"frequency_cm-1": 328, "symmetry": "B1u", "relative_intensity": null, "raman_active": false, "kinetic_energy": "O 100%"}, {"frequency_cm-1": 424, "symmetry": "Eu (⊥ c)", "relative_intensity": 100, "raman_active": false, "kinetic_energy": "Al 67%, O 32%"}, {"frequency_cm-1": 425, "symmetry": "A2u (∥ c)", "relative_intensity": 53, "raman_active": false, "kinetic_energy": "Al 67%, O 33%"}, {"frequency_cm-1": 465, "symmetry": "A2g", "relative_intensity": null, "raman_active": false, "kinetic_energy": "O 100%", "motion": "stretches Al–O"}, {"frequency_cm-1": 467, "symmetry": "B1g", "relative_intensity": null, "raman_active": true, "kinetic_energy": "O 100%", "motion": "stretches Al–O"}, {"frequency_cm-1": 476, "symmetry": "Eg", "relative_intensity": null, "raman_active": true, "kinetic_energy": "O 100%"}, {"frequency_cm-1": 478, "symmetry": "B2g", "relative_intensity": null, "raman_active": true, "kinetic_energy": "O 100%"}, {"frequency_cm-1": 492, "symmetry": "Eu (⊥ c)", "relative_intensity": 0, "raman_active": false, "kinetic_energy": "Al 99%", "motion": "stretches Al–O"}, {"frequency_cm-1": 494, "symmetry": "A1u", "relative_intensity": null, "raman_active": false, "kinetic_energy": "Al 100%", "motion": "stretches Al–O"}, {"frequency_cm-1": 646, "symmetry": "Eu (⊥ c)", "relative_intensity": 17, "raman_active": false, "kinetic_energy": "O 93%", "motion": "stretches Al–O"}, {"frequency_cm-1": 649, "symmetry": "A2u (∥ c)", "relative_intensity": 8, "raman_active": false, "kinetic_energy": "O 93%", "motion": "stretches Al–O"}, {"frequency_cm-1": 769, "symmetry": "A2g", "relative_intensity": null, "raman_active": false, "kinetic_energy": "O 100%", "motion": "stretches Al–O"}]}, "ground_state": {"method": "r²SCAN", "program": "dft", "energy_above_hull_meV_per_atom": 0, "magnetic_order": "none"}, "notes_on_the_results": {"notes": ["By symmetry, the optical modes are A1g + B1g + 2B2g + 3Eg, seen in Raman spectra alone; 3A2u + 5Eu, seen in infrared spectra alone; and A1u + 2A2g + B1u, seen in neither.", "The Born charges, as means over directions and each element's atoms, are 4.42 for La, 2.95 for Al and −2.46 for O.", "The lowest vibration at Γ, at 30i cm⁻¹, is too near zero to tell whether the crystal would distort."]}, "run_times": {"this_property": ["r²SCAN DFPT Γ-point phonons, permittivity and Born charges with their ground state (10 atoms, 75 k-points, further k-points of its own for the field's response): 17 s on 4 vCPUs (AMD EPYC)."]}}